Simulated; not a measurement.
{"formula": "Cu6Zn", "space_group": "R-3", "property": "electron–phonon coupling and superconductivity", "method": {"name": "Harmonic phonons and their coupling to the electrons by linear response in r²SCAN, without spin–orbit coupling, and then the isotropic Eliashberg equations, with an assumed μ* of 0.13, the conventional value (arXiv:cond-mat/9604124), which we take at the phonons' root mean square energy", "program": "dft", "known_error": "In our tests on 39 superconductors it gave 0.3 to 5.5 times the measured transition temperature, and typically 1.3 times, on 20 its λ was typically 1.5 times the value inferred from experiment, and a few metals that hardly superconduct, or don't, got transitions of up to 12 K."}, "notes": ["The mesh of phonons stands for a supercell 13 Å wide. The electrons' smearing of 0.4 eV, with which the phonons were calculated, can hide a weak charge-density wave. For the sums over the Fermi surface, the phonons and their coupling were interpolated onto a much denser mesh.", "A transition temperature of zero means that none was found down to 0.1 K."], "caution": "Some of these results are doubtful; see the notes after them.", "values": {"electron_phonon_coupling_lambda": 0.16, "lambda_by_the_element_that_moves": {"Cu": 0.14, "Zn": 0.02}, "three_lowest_branches_share_of_lambda_percent": 22, "most_strongly_coupled_share_of_the_zone_that_gives_half_of_lambda_percent": 46, "superconducting_temperature_K": 0.0, "superconducting_temperature_at_other_mu_star_K": {"0.10": 0, "0.16": 0}, "superconducting_temperature_anisotropic_K": 0.0, "sommerfeld_coefficient_with_phonon_enhancement_mJ_per_K2_per_mol_of_formula_units": 5.4, "states_of_both_spins_at_fermi_level_per_eV_per_atom": 0.28, "plasma_energy_eV": 9.2, "root_mean_square_fermi_speed_1e6_m_per_s": 1.17, "coupling_weighted_logarithmic_mean_phonon_energy_meV": 17, "coupling_weighted_root_mean_square_phonon_energy_meV": 20, "lambda_times_mean_square_phonon_energy_meV2": 63, "phonon_energy_below_which_half_of_lambda_lies_meV": 18, "highest_phonon_energy_meV": 31}, "structure": {"cell": {"a": 6.741, "c": 6.248}, "sites": [["Cu", "18f", 0.0465, 0.2375, 0.665], ["Zn", "3a", 0, 0, 0]], "relaxed_in": "r²SCAN", "starting_structure": "a guess, made by putting other elements into another crystal's structure, and relaxing or resizing it with learned potentials"}, "ground_state": {"method": "r²SCAN", "program": "dft", "energy_above_hull_meV_per_atom": 3, "magnetic_order": "none"}, "notes_on_the_results": {"notes": ["With an eighth of the points on the mesh for the Fermi surface, λ comes out within 1%. The full mesh's density of states is within 3% of the converged one. The phonons' own mesh wasn't refined. The phonons were calculated directly at none of the wavevectors that would double the primitive cell, so an instability there could be missed.", "The remaining notes are on the crystal's structure and ground state.", "Learned potentials relaxed some other structures of this formula and put them higher, and DFT didn't calculate them, so one may still be lower."]}, "run_times": {"this_property": ["r²SCAN single point, 2 runs (7 atoms): 18 s (5×5×5 k-mesh) and 27 s (11×11×11 k-mesh) on 4 vCPUs (Intel Xeon).", "r²SCAN relaxation (7 atoms, 540 k-points, 6 steps): 8 s on 16 vCPUs (Intel Xeon).", "r²SCAN DFPT electron–phonon coupling with its ground state, Boltzmann resistivity and Eliashberg equations (7 atoms, 9×9×9 k-mesh, 3×3×3 q-mesh, 20×20×20 fine k- and q-mesh): 12 min on 60 vCPUs (Intel Xeon).", "Together these used 12 vCPU-hours."]}}